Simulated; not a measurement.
{"step": "SiHBr3* → SiBr3* + H*", "face": "NbSi₂(10-12)", "about": "Part of a network of reactions for the thermal atomic layer deposition of NbSi2 on itself. The slab was cut from the crystal at rev-vdW-DF2's lattice (a = 4.810, c = 6.607 Å), and is 7.6 Å thick, with its lowest 52% of atoms held and Si outermost. In rev-vdW-DF2 it had the lowest surface energy, by only 1 to 3%, of 24 endings of 6 low-index faces that aren't polar, each in its smallest cell, at chemical potentials midway between those of the film's equilibria with its two neighbouring solids. In rev-vdW-DF2's tests of this slab with Cl, CO and an adatom, a finer k-mesh than the energies' moved an energy of adsorption by up to 0.006 eV (0.5%), a wider cell (where the site was the same) by 0.01 eV (1.0%), and more held layers by 0.03 eV (2.5%), where the percentages are of those energies' mean size.", "method": "Plane-wave PAW DFT in our DFT code. rev-vdW-DF2 made the structures and vibrations, from starts that learned potentials proposed, and r²SCAN+rVV10, optB88-vdW and RPBE are single points on those structures. optB88-vdW is close kin to rev-vdW-DF2, so their agreement shows little, and RPBE has no dispersion, so it binds large fragments too weakly. A star marks what is adsorbed. Each fragment is alone in its cell on a clean face, where a film that grows is crowded and rough. Energies are electronic, with no zero-point energy unless they say so. The slab is Nb27Si60, with its lowest 45 atoms held, in a cell of 1.53 nm² by 25 Å, with a dipole correction. Its k-mesh is 2×2 shifted for structures and 3×3 shifted for energies, which are extrapolated from a Gaussian smearing of 0.2 eV. Each energy had a search for lower electronic states. rev-vdW-DF2's also tested for a magnet, and the other methods have spin only where it found one. Wavenumbers are with the slab held still, so by the reduced mass the stretch of a bond to one of its atoms is too low, by up to about half where that atom is much the lighter. Reactants and products are each at their lowest found, and apart, from runs that aren't among those timed here. For a metal complex that any cycle doses, a whole silane, H2, O2, O3 and N2O, that is only among the forms in which it lands from the gas. Free molecules and solids were relaxed in rev-vdW-DF2 too, in cells and meshes of their own, and each method has one cutoff for them and the slab. Atoms count as bonded within 1.22 times the sum of their covalent radii plus 0.1 Å, and hollows of different stacking aren't told apart.", "search": "The learned potential PET-MAD began 18 scans and 40 guesses with the bonds half made, and refined the lowest, which it also tried at 24 other places. Another learned potential climbed from 32 copies of the lowest tops. DFT tried 1 of the lowest paths, and a lower one may exist. Moves between sites and conformers are taken to be faster than the step. One calculator jumped between all these structures, which is the likely cause of any warning on its trajectory's energy.", "known_errors": ["Against 15 barriers of small molecules on Ru, Rh, Ir and NiAl, derived from measurements (three are those of functionals that match molecular beams, one of them RPBE), the mean absolute error was 0.41 eV (46% of the mean size) in rev-vdW-DF2, 0.50 (55%) in r²SCAN+rVV10, 0.35 (39%) in optB88-vdW and 0.16 (18%) in RPBE. On average rev-vdW-DF2 put the 7 from the gas 0.56 eV (77%) too low, the 5 splittings on the surface 0.29 eV (31%) too low and the 3 recombinations 0.28 eV (22%) too high. In rev-vdW-DF2, 29 differences between them of over 0.2 eV (0.87 on average) were 58% off, and 86% had the right sign. So rev-vdW-DF2 missed our pass mark (0.2 eV and 25%, with differences under 50% off and 85% right in sign). RPBE met it. Trends between faces are barely tested. No measured case had a halogen, a precursor or a large ligand, or was on Mo or a silicide.", "A random 162 steps were searched again on PET-MAD alone, about three times as hard and from another seed. In rev-vdW-DF2 its top was over 0.1 eV lower (about 14% of a typical barrier) in 24, and that much higher in 11. Only 10 of the lower ones were converged saddles that lead to the products, and those were at most 0.5 eV lower.", "As a test of the program alone, VASP made r²SCAN+rVV10 single points on the same structures for 1099 steps of smaller fragments without spin. Its barriers differed from our DFT code's by a mean 0.004 eV (0.6% of their mean size), and by at most 0.03."], "outcome": "In DFT a rough band between a minimum of the reactants and one of the products showed no saddle above both, so the top is the highest minimum on it.", "top_above_the_reactants_eV": {"rev-vdW-DF2": 0.0, "r²SCAN+rVV10": -0.03, "optB88-vdW": 0.02, "RPBE": 0.01, "range": "0.05 eV, of values near zero (0.05 eV without RPBE)"}, "top_above_the_free_molecule_eV": {"rev-vdW-DF2": -0.47, "r²SCAN+rVV10": -0.49, "optB88-vdW": -0.54, "RPBE": 0.35, "range": "0.89 eV, 192% of their mean size (0.07 eV without RPBE)", "signs": "differ, but only by RPBE's"}, "reaction_energy_eV": {"rev-vdW-DF2": -1.16, "r²SCAN+rVV10": -1.13, "optB88-vdW": -1.03, "RPBE": -0.81, "range": "0.35 eV, 34% of their mean size (0.13 eV without RPBE)", "signs": "agree"}, "rates": {"about": "By transition-state theory, at kT/h over the highest in free energy of the top and the two sides, with no tunnelling, diffusion or count of equivalent paths. Where two fragments meet, a constant is per site, and is to be multiplied by both coverages. The adsorbate's atoms vibrate harmonically on a rigid slab, with imaginary modes and those under 50 cm⁻¹ raised to that, which understates the entropy of what is loosely bound.", "°C": [200, 300, 400], "forward": {"rev-vdW-DF2_zero_point_change_to_the_top_eV": 0.0, "rev-vdW-DF2_prefactor_over_the_top_at_300_°C_per_s": "1.2e+13", "log10_rate_constant_per_s": {"rev-vdW-DF2": [13.0, 13.1, 13.1], "r²SCAN+rVV10": [13.0, 13.1, 13.1], "optB88-vdW": [12.8, 12.9, 13.0], "RPBE": [13.0, 13.1, 13.1], "range": [0.2, 0.2, 0.1], "range_without_RPBE": [0.2, 0.2, 0.1]}}, "backward": {"rev-vdW-DF2_zero_point_change_to_the_top_eV": 0.02, "rev-vdW-DF2_prefactor_over_the_top_at_300_°C_per_s": "2.5e+13", "log10_rate_constant_per_s": {"rev-vdW-DF2": [0.6, 2.9, 4.5], "r²SCAN+rVV10": [0.9, 3.2, 4.8], "optB88-vdW": [1.8, 3.9, 5.4], "RPBE": [4.4, 6.0, 7.2], "range": [3.8, 3.1, 2.7], "range_without_RPBE": [1.2, 1.0, 0.9]}}, "from_the_gas": {"about": "Of an ideal gas that is trapped at every collision, and then either leaves or takes this step, on 15 sites a nm².", "collisions_per_site_and_s_at_10_Pa": [4900.0, 4500.0, 4100.0], "log10_chance_per_collision": {"rev-vdW-DF2": [-0.1, -0.2, -0.4], "r²SCAN+rVV10": [-0.1, -0.2, -0.4], "optB88-vdW": [0.0, -0.1, -0.2], "RPBE": [-7.9, -7.0, -6.3], "range": [7.9, 6.9, 6.1], "range_without_RPBE": [0.1, 0.1, 0.2]}}}, "in_rev-vdW-DF2": {"apart": {"SiHBr3*": "no bond to the slab", "SiBr3*": "Si to 1 Nb; Br to 1 Nb", "H*": "H to 1 Nb and 1 Si"}, "along_the_path": {"before": {"eV_against_the_top_on_the_structures_mesh": 0.0, "parting_Si2–H3_Å": 1.51, "bonded": "H to 1 Nb"}, "top": {"eV_against_the_top_on_the_structures_mesh": 0.0, "parting_Si2–H3_Å": 1.51, "bonded": "H to 1 Nb"}, "after": {"eV_against_the_top_on_the_structures_mesh": -0.49, "parting_Si2–H3_Å": 2.18, "bonded": "Si to 1 Nb; H to 1 Nb and 1 Si"}}, "at_the_top": {"bonds_to_the_slab_Å": {"H3–Nb(s)": [2.05]}, "own_bonds_Å": {"Br1–Si2": 2.21, "Si2–H3": 1.51, "Si2–Br4": 2.21, "Si2–Br5": 2.21}, "bader_charge_e": -0.08, "bader_charges_e": {"Br1": -0.63, "Si2": 2.48, "H3": -0.66, "Br4": -0.64, "Br5": -0.63}, "work_function_eV": {"clean": 4.98, "with_it": 4.8}, "d_band_centre_of_the_bonded_atoms_when_clean_eV": 0.64, "largest_move_of_a_slab_atom_Å": 0.07, "wavenumbers_cm-1": "10i 4 16 22 38 61 106 107 141 289 456 462 504 709 2007", "structure_Å": "Br1 0.00 0.00 3.50; Si2 1.69 -1.19 2.73; H3 1.91 -0.71 1.31; Br4 1.32 -3.35 3.01; Br5 3.60 -0.62 3.69; Nb(s) 1.82 -1.12 -0.70"}}, "notes": ["SiHBr3* is taken as it lands from the gas, with no full bond from its Si to the slab. A form with one may be much lower, and may be the one in which it lands on another face.", "In RPBE the reactant lies above the free molecule at this structure, so that method's rates here mean little."], "run_times": ["a search for a fragment's poses with the learned potential PET-MAD (92 atoms): 669 s on 16 vCPUs (Intel Xeon).", "a search for a step's saddles with the learned potential PET-MAD (92 atoms): 1,426 s on 16 vCPUs (Intel Xeon).", "rev-vdW-DF2 search for a saddle and its ends in our DFT code, with the learned potential PET-MAD choosing the steps, 2 runs (92 atoms): 613 to 1,229 s each on 16 vCPUs (Intel Xeon).", "rev-vdW-DF2 relaxation of a slab in our DFT code (87 atoms): 33 s on 16 vCPUs (AMD EPYC).", "rev-vdW-DF2 single point on a slab in our DFT code, with a search for lower electronic states, 3 runs (87 to 92 atoms): 16 to 188 s each on 16 vCPUs (AMD EPYC).", "r²SCAN+rVV10 single point on a slab in our DFT code, with a search for lower electronic states, 2 runs (87 to 92 atoms): 89 to 120 s each on 16 vCPUs (AMD EPYC).", "optB88-vdW single point on a slab in our DFT code, with a search for lower electronic states, 2 runs (87 to 92 atoms): 48 to 97 s each on 16 vCPUs (AMD EPYC, Intel Xeon).", "RPBE single point on a slab in our DFT code, with a search for lower electronic states, 2 runs (87 to 92 atoms): 24 to 80 s each on 16 vCPUs (AMD EPYC, Intel Xeon).", "searches for saddles and their ends with a learned potential, and not DFT (92 atoms): 22 s on one shared H100.", "rev-vdW-DF2 force constants of an adsorbate by finite differences in our DFT code (92 atoms): 348 s on 16 vCPUs (AMD EPYC)."]}